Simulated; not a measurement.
{"formula": "SrSe", "space_group": "Fm-3m", "property": "point defect", "of": {"defect": "O on Se's site"}, "method": {"name": "DD-RSH-CAM supercell at one k-point, with the atoms held where r²SCAN+rVV10 left them after a search in PBEsol, and corrected for its size", "program": "VASP 6.6.1, with our DFT code for the band gap and the permittivities, and pydefect 0.10.1 for the correction"}, "notes": ["Charges from +2 to −2 were calculated, in a supercell of 54 atoms whose images lie 13.2 Å apart. There, at one mean-value k-point, away from Γ, VASP relaxed 18 defect structures with PBEsol, and then, with r²SCAN+rVV10, the best at each charge that the defect held. A relaxation stops, often at its first step in the second functional, once it is predicted to gain under 4 meV more in the first or 8 meV in the second, and that gain is counted. One that runs out of steps may have up to 50 meV left. The size correction (after Kumagai and Oba) uses a static permittivity of 10.2.", "The remaining notes are on the crystal's structure and ground state.", "The gap in r²SCAN+rVV10 is typically 20 to 30% too narrow, by our tests."], "caution": "Some of these results are doubtful; see the notes after them.", "values": {"host_band_gap_eV": 3.73, "stable_charges": [2, 0], "further_charges_may_be_stable": true, "transition_levels": [{"charges": "+2/0", "above_valence_band_eV": 0.61, "below_conduction_band_eV": 3.12}]}, "structure": {"cell": {"a": 6.243}, "sites": [["Sr", "4a", 0, 0, 0], ["Se", "4b", 0.5, 0.5, 0.5]], "relaxed_in": "r²SCAN+rVV10", "starting_structure": "a measured one from the Crystallography Open Database"}, "ground_state": {"method": "r²SCAN+rVV10", "program": "our DFT code", "energy_above_hull_meV_per_atom": 0, "magnetic_order": "none"}, "notes_on_the_results": {"notes": ["VASP then ran DD-RSH-CAM on two of the defect's structures and on the perfect cell, with the atoms held. Those are the states that were stable in r²SCAN or might become so, and the hybrid hasn't tested any other charge. The valence-band top is the perfect cell's highest level, moved by r²SCAN's step from its k-point to the true top, and the gap of 3.7 eV is DD-RSH-CAM's by our DFT code. DD-RSH-CAM's share of exact exchange falls from 100% at short range to 21% at long range, which is the inverse of the crystal's electronic permittivity, and is half way between at 0.4 Å.", "As the Fermi level rises through the gap, the defect's charge goes from +2 to 0. (+2/0) lies 0.61 eV above the valence-band top and 3.12 eV below the conduction-band bottom. It takes more than one electron at once, and there the charge +1 lies at most 0.61 eV higher (which is what a free hole adds to the charge of 0), so the size of any negative U isn't known. No negative state was found to be stable in the gap.", "Counting from the valence-band top, the study from r²SCAN+rVV10's energies, in HSE06's gap of 3.1 eV, has no level in the gap.", "At a charge of 0, it has 3 Sr at 2.47 Å, where Se had 6 Sr at 3.12 Å (of which 3 Sr are now 3.52 to 3.55 Å away), and lies 0.6 Å off the site. At a charge of +2, it has 1 Se at 1.85 Å and 2 Sr at 2.39 Å, where Se had 6 Sr at 3.12 Å (of which 4 Sr are now 4.07 to 5.42 Å away), and lies 2.5 Å off the site.", "At a charge of +2, DD-RSH-CAM leaves a force of 1.0 eV/Å, net of any in the perfect cell, on an atom, so that state might gain up to some tenths of an eV by relaxing.", "At a charge of +2 it has moved so far that it is really an interstitial beside a vacancy. An electron that might trap itself beside it wasn't sought. Only the nearest neighbours are listed, so longer bonds may be left out."], "on_the_method": {"known_error": "This sort of defect wasn't checked systematically, but donors' levels deeper than 0.1 eV were 0.4 eV from measured ones on average, and anion vacancies' 0.2 eV."}}, "run_times": {"this_property": ["Our DFT code, r²SCAN DFPT permittivity and Born charges with their ground state (2 atoms, 5×5×5 k-mesh, further k-points of its own for the field's response): 9 s on 4 vCPUs (AMD EPYC).", "Our DFT code, RPA@r²SCAN dielectric matrix at one q-point with its ground state (2 atoms, 2×2×2 k-mesh, 546 empty bands, 150 eV screening cutoff): 4 s on 4 vCPUs (AMD EPYC).", "Our DFT code, DD-RSH-CAM single point (2 atoms, 5×5×5 k-mesh): 6 s on 16 vCPUs (AMD EPYC).", "Our DFT code, DD-RSH-CAM's screened stand-in single point with band energies (2 atoms, 5×5×5 k-mesh, bands at 1 k-point): 5 s on 16 vCPUs (AMD EPYC).", "Our DFT code, r²SCAN single point, 2 runs (2 atoms): 4 s (5×5×5 k-mesh) and 5 s (9×9×9 k-mesh) on 4 vCPUs (AMD EPYC).", "Our DFT code, r²SCAN single point with band energies, 2 runs (2 atoms, 5×5×5 k-mesh): 3 s (bands at 6 k-points) and 5 s (bands at 46 k-points) on 4 vCPUs (AMD EPYC).", "Our DFT code, HSE06 single point with band energies (2 atoms, 5×5×5 k-mesh, bands at 1 k-point): 9 s on 16 vCPUs (Intel Xeon).", "Our DFT code, r²SCAN single point with band energies (2 atoms, 7×7×7 k-mesh, bands at 4 k-points): 6 s on 4 vCPUs (Intel Xeon).", "Our DFT code, r²SCAN DFPT Γ-point phonons, permittivity and Born charges with their ground state (2 atoms, 5×5×5 k-mesh, further k-points of its own for the field's response): 25 s on 4 vCPUs (Intel Xeon).", "pydefect, finite-size charge corrections, 24 runs: 2 to 5 s each on 4 vCPUs (AMD EPYC), summing to 61 s.", "Its runs, timed or not, include those on the perfect crystal, and the semilocal search for the defect's structures."]}}